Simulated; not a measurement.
{"formula": "Mg2Au6Ga", "space_group": "P4_2/mnm", "property": "optical response and colour of a metal", "method": {"name": "r²SCAN", "program": "dft", "known_error": "In our tests on 21 metals, its reflectance near 633 nm missed the measured one by 4 percentage points in the median, but by 19 to 28 in copper, TiN and AuAl₂, and in an earlier test by 38 in VN."}, "notes": ["The spectrum is that of independent particles, without local fields or spin–orbit coupling. The free electrons' damping isn't calculated, but taken as 0.1 eV. The transitions between bands are smeared by 0.1 eV, and their lifetimes, which would smooth peaks and dips, are left out.", "A reflectance is a flat surface's at normal incidence, and the colour is that of its mirror reflection in daylight. They and ε are means over polarisations. The film is free-standing and has that mean ε, and the sunlight is AM1.5G. The sphere is far smaller than the wavelength, and a value for a range is a mean over photon energy.", "r²SCAN puts the filled d bands of Au too high, so any transitions from them begin too low, in a true metal by some tenths of an eV.", "The lowest plasmon is taken as the first energy at which ε₁ rises through zero with an ε₂ under 2, or under 5 if that zero is sharp."], "structure": {"cell": {"a": 8.443, "c": 4.315}, "sites": [["Mg", "4f", 0.3002, 0.3002, 0], ["Au", "4g", 0.3705, 0.6295, 0], ["Au", "8i", 0.0273, 0.6726, 0], ["Ga", "2a", 0, 0, 0]], "relaxed_in": "r²SCAN", "starting_structure": "a calculated one from the Alexandria database"}, "values": {"unscreened_plasma_energy_of_free_electrons_eV": 5.85, "least_unscreened_plasma_energy_over_polarisations_eV": 5.32, "polarisation_of_plasmon_and_onset": "along c", "lowest_plasmon_eV": null, "interband_onset_eV": null, "reflectance_percent": {"450 nm": 69, "550 nm": 77, "633 nm": 81, "650 nm": 81}, "permittivity_at_633_nm": {"ε1": -21, "ε2": 14}, "interband_ε2": {"0.5 eV": 141, "0.75 eV": 76, "1 eV": 60, "1.25 eV": 43, "1.5 eV": 27, "2 eV": 13, "3 eV": 6.2, "5 eV": 4.5}, "plasmonic_quality_−ε1/ε2_at_633_nm": 1.6, "colour_CIELAB": {"L*": 90, "a*": 0, "b*": 6, "C*": 6}, "sunlight_absorbed_by_an_opaque_piece_percent": 21, "daylight_through_a_10_nm_film_percent": 28, "width_of_hyperbolic_range_eV": 0.0, "absorption_of_a_small_sphere_in_water_um2_per_um3": {"400 to 700 nm": 18, "700 to 1350 nm": 2.0}, "mean_interband_ε2_from_800_to_2500_nm": 64}, "ground_state": {"method": "r²SCAN", "program": "dft", "energy_above_hull_meV_per_atom": 24, "magnetic_order": "none"}, "notes_on_the_results": {"notes": ["The free electrons' plasma energy is 5.85 eV (5.3 across c and 6.8 along c). The plasmon is given for light polarised along c, where the crystal conducts best. That polarisation's ε₁ first rises through zero at 7.95 eV, but with an ε₂ of 3.0 that is too damped to count as a plasmon. With such a loss a zero counts only if its width is under a fifth of its energy, and this one's width is more than that energy. That polarisation has no plasmon up to 22 eV.", "For light polarised along c, the ε₂ of the transitions between bands is already over 1 at 0.3 eV, the lowest energy that is looked at, so no onset is given.", "The absorption of a small sphere of it in water has no strong, clear peak between 0.5 and 5 eV, but rises to 96 μm² per μm³ by 5 eV. The sphere's plasmon needs ε₁ near −3.5 and a small ε₂."]}, "run_times": {"this_property": ["r²SCAN single point with independent-particle optics (18 atoms, 192 k-points, 96-point k-mesh for the optics, 241 bands, k·p interpolation between the k-points): 2.7 min on 4 vCPUs (Intel Xeon 6975P-C)."]}}